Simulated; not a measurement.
{"formula": "RhF3", "space_group": "C2/c", "property": "relaxed structure and formation energy", "method": {"name": "r²SCAN", "program": "dft", "known_error": "On oxides and halides in our tests, it missed measured formation enthalpies by 0.07 eV per atom and volumes by 1% on average. Its competing phases and elements may have used any of our builds. Put on one zero, their energies agreed within 0.13 meV per atom in nine of ten, but about one magnetic run in fifty ended in another state."}, "notes": ["A learned potential took the relaxation's first steps, and DFT finished it. No distortion of lower symmetry was looked for, except any that an order of spins or orbitals brings, so the crystal may be unstable against one.", "The hull is built from a list of measured and predicted phases of these elements, in the same method. Most of those were relaxed by a learned potential and then loosely by DFT, which in a few left the potential's cell as it was.", "In our tests the cohesive energies of 22 transition metals missed by 0.4 eV per atom on average, and a compound carries its elements' errors in proportion.", "A label such as F1 counts that element's sites, in the structure's order.", "The formation energy is relative to fcc Rh and F₂ molecules."], "caution": "Some of these results are doubtful; see the notes after them.", "structure": {"cell": {"a": 16.143, "b": 5.112, "c": 5.355, "beta": 105.53}, "sites": [["Rh", "8f", 0.1219, 0.2452, 0.8732], ["F", "4c", 0.25, 0.25, 0], ["F", "4e", 0, 0.8554, 0.25], ["F", "8f", 0.0973, 0.4189, 0.1781], ["F", "8f", 0.1429, 0.0905, 0.5598]], "relaxed_in": "r²SCAN", "before_relaxation": {"source": "a guess, made by putting other elements into another crystal's structure, and relaxing or resizing it with learned potentials", "space_group": "C2/c", "cell": {"a": 16.231, "b": 5.175, "c": 5.255, "beta": 106.33}, "sites": [["Rh", "8f", 0.122, 0.2455, 0.8712], ["F", "4c", 0.25, 0.25, 0], ["F", "4e", 0, 0.854, 0.25], ["F", "8f", 0.0975, 0.4198, 0.1788], ["F", "8f", 0.1432, 0.0895, 0.555]]}}, "values": {"formation_energy_eV_per_atom": -1.711, "energy_above_hull_meV_per_atom": 100, "cohesive_energy_eV_per_atom": 3.73, "band_gap_eV": 0.61, "gap_is_direct": false, "least_direct_gap_eV": 0.74, "density_g_per_cm3": 4.99, "volume_Å3_per_atom": 13.31, "magnetic_order": "none", "dimensions_of_bonding": 3, "is_polar": false, "nearest_neighbours_Å": {"Rh–F": 1.97}, "neighbours": {"Rh": "6 F (3 at 1.97, 2 at 1.99 and 1 at 2.00 Å) [RhF₆ octahedron, angles 79 to 102°]", "F1": "2 Rh at 2.00 Å (180° apart)", "F2": "2 Rh at 1.97 Å (150° apart)", "F3": "2 Rh at 1.99 Å (139° apart)", "F4": "2 Rh at 1.97 Å (138° apart)"}, "shortest_distances_of_other_pairs_Å": {"Rh–Rh": 3.67}, "lowest_mixture_of_other_formulas": [{"formula": "RhF4", "space_group": "Fdd2", "share_of_atoms": 0.938, "formation_energy_eV_per_atom": -1.646, "structure_is_by_analogy": true}, {"formula": "Rh", "share_of_atoms": 0.062}], "energy_above_that_mixture_meV_per_atom": -169}, "measured": ["Measured on RhF3 (R-3c): formation enthalpy -143.6 kcal/mol (298 K).", "Measured on RhF3 (R-3c): formation enthalpy -143.6 kcal/mol, or -1.557 eV/atom (298 K).", "Measured on RhF3 (R-3c): volume 11.64 Å³/atom (diffraction)."], "notes_on_the_results": {"notes": ["With a gap as narrow as this crystal's, r²SCAN can put the wrong valley lowest, as it does in Ge.", "Through its 6 F, Rh shares corners with 6 Rh (Rh–F–Rh 138 to 180°).", "The crystal lies 100 meV per atom above another structure of this formula, a measured one (COD 2310599) in space group R-3c. That structure has a formation energy of −1.811 eV per atom and 11.7 Å³ per atom, and is listed with 8 atoms in its primitive cell. On its own mesh of k-points, that structure's gap is 1.4 eV in r²SCAN.", "The relaxed crystal is itself among the listed phases, one built by analogy.", "No moments survive from a start with parallel spins.", "The band gap is indirect, from the zone-boundary point k = (1, 0, 0) to Γ. The least direct gap lies at Γ. Here k is in the reciprocal axes of the conventional cell.", "In our tests on compounds of Rh, Ir, Pd, Pt or Au with oxygen or a halogen, so narrow a gap in r²SCAN was typically 45 to 65% narrower than HSE06's, which may itself be too wide."]}, "run_times": {"relaxation_and_ground_state": ["The learned potential PET-MAD, first guess at the structure, which DFT may not use (16 atoms): 9 s on 4 vCPUs (Intel Xeon).", "r²SCAN single point (16 atoms, 48 k-points, spin-polarised): 16 s on 4 vCPUs (Intel Xeon).", "r²SCAN single point, 2 runs (16 atoms): 9 s (192 k-points) and 16 s (200 k-points) on 16 vCPUs (Intel Xeon).", "r²SCAN relaxation (16 atoms, 96 k-points, 6 steps): 16 s on 16 vCPUs (Intel Xeon).", "r²SCAN single point with band energies, 2 runs (16 atoms, 120 k-points): 13 s (bands at 37 k-points) and 15 s (bands at 182 k-points) on 16 vCPUs (Intel Xeon).", "r²SCAN single point with band energies, 2 runs (16 atoms, 120 k-points, bands at 17 k-points): 16 to 23 s each on 4 vCPUs (Intel Xeon).", "Together these used 23 vCPU-minutes."]}}